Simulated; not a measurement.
{"fragment": "SiClF", "formula": "SiClF", "face": "IrSi(011)", "about": "Part of a network of reactions for the thermal atomic layer deposition of IrSi on itself. The slab was cut from the crystal at rev-vdW-DF2's lattice (a = 5.556, b = 3.295, c = 6.265 Å), and is 7.4 Å thick, with its lowest 50% of atoms held and Si outermost. In rev-vdW-DF2 it had the lowest surface energy, by only 1 to 3%, of 38 endings of 9 low-index faces that aren't polar, each in its smallest cell, at chemical potentials midway between those of the film's equilibria with its two neighbouring solids. In rev-vdW-DF2's tests of this slab with Cl, CO and an adatom, a finer k-mesh than the energies' moved an energy of adsorption by up to 0.03 eV (1.6%), and more held layers by 0.07 eV (4.1%), where the percentages are of those energies' mean size.", "method": "Plane-wave PAW DFT. rev-vdW-DF2 made the structures and vibrations, from starts that learned potentials proposed, and r²SCAN+rVV10, optB88-vdW and RPBE are single points on those structures. optB88-vdW is close kin to rev-vdW-DF2, so their agreement shows little, and RPBE has no dispersion, so it binds large fragments too weakly. A star marks what is adsorbed. Each fragment is alone in its cell on a clean face, where a film that grows is crowded and rough. Energies are electronic, with no zero-point energy unless they say so. The slab is Ir48Si48, with its lowest 48 atoms held, in a cell of 1.57 nm² by 22.5 Å, with a dipole correction. Its k-mesh is 2×2 shifted for structures and 2×2 shifted for energies, which are extrapolated from a Gaussian smearing of 0.2 eV. Each energy had a search for lower electronic states. rev-vdW-DF2's also tested for a magnet, and the other methods have spin only where it found one. Free molecules and solids were relaxed in rev-vdW-DF2 too, in cells and meshes of their own, and each method has one cutoff for them and the slab. Atoms count as bonded within 1.22 times the sum of their covalent radii plus 0.1 Å, and hollows of different stacking aren't told apart. Wavenumbers are with the slab held still, so by the reduced mass the stretch of a bond to one of its atoms is too low, by up to about half where that atom is much the lighter.", "search": "The learned potential PET-MAD relaxed 112 starts, which were made by docking it at random sites. It then tried 64 changes to the lowest. Another learned potential relaxed 144 more starts. DFT relaxed 5 of the proposed structures.", "known_errors": ["Against 9 binding energies of H, O and small molecules on Ru, Rh and Ir, derived from measurements, the mean absolute error was 0.33 eV (29% of the mean size) in rev-vdW-DF2, 0.49 (43%) in r²SCAN+rVV10, 0.33 (29%) in optB88-vdW and 0.29 (25%) in RPBE. In rev-vdW-DF2, all of them were too strong. RPBE's error is mostly that of NH₃ and two alkanes, which it binds too weakly or not at all. In rev-vdW-DF2, 7 differences between them of over 0.2 eV (0.61 on average) were 25% off, and 100% had the right sign. So rev-vdW-DF2 missed our pass mark (0.2 eV and 25%, with differences under 50% off and 85% right in sign). Trends between faces are barely tested. No measured case had a halogen, a precursor or a large ligand, or was on Mo or a compound.", "A random 75 early fragments were searched again, about three times as hard and from another seed. In rev-vdW-DF2 that found a state over 0.1 eV lower (3% of a mean formation energy) in 6 of them, by at most 0.8 eV. The larger ones among them had had about 50 to 65 starts on PET-MAD, where later ones have 112."], "first_starts_that_became_something_else_on_PET-MAD": {"Cl* + F* + Si*": 6, "SiCl* + F*": 2, "SiF* + Cl*": 2}, "formation_energy_eV": {"reaction": "HF(g) + SiH4(g) + HCl(g) → SiClF* + 3 H2(g)", "rev-vdW-DF2": -3.57, "r²SCAN+rVV10": -3.87, "optB88-vdW": -3.58, "RPBE": -2.78, "range": "1.09 eV, 32% of their mean size (0.30 eV without RPBE)", "signs": "agree"}, "in_rev-vdW-DF2": {"bonded": "Si to 2 Ir", "bonds_to_the_slab_Å": {"Si2–Ir(s)": [2.33, 2.34]}, "own_bonds_Å": {"F1–Si2": 1.61, "Si2–Cl3": 2.09}, "bader_charge_e": 0.62, "bader_charges_e": {"F1": -0.86, "Si2": 2.21, "Cl3": -0.73}, "work_function_eV": {"clean": 4.95, "with_it": 5.14}, "d_band_centre_of_the_bonded_atoms_when_clean_eV": -2.11, "largest_move_of_a_slab_atom_Å": 0.22, "wavenumbers_cm-1": "41 60 119 141 205 292 308 521 830", "poses_and_their_eV_above_it_on_the_structures_mesh": [["Si to 2 Ir", 0.0], ["Si to 2 Ir", 0.02]], "structure_Å": "F1 0.00 0.00 2.36; Si2 -0.82 -0.96 1.36; Cl3 -2.03 -2.02 2.69; Ir(s) -1.71 -0.10 -0.61; Ir(s) 0.33 -2.03 -0.38"}, "run_times": ["a search for a fragment's poses with the learned potential PET-MAD (99 atoms): 415 s on 16 vCPUs (AMD EPYC).", "relaxations with a learned potential, and not DFT (99 atoms): 17 s on one shared H100.", "rev-vdW-DF2 relaxation of a slab, 6 runs (96 to 99 atoms): 55 to 347 s each on 16 vCPUs (AMD EPYC, Intel Xeon).", "rev-vdW-DF2 single point on a slab, with a search for lower electronic states, 3 runs (96 to 99 atoms): 24 to 368 s each on 16 vCPUs (AMD EPYC).", "r²SCAN+rVV10 single point on a slab, with a search for lower electronic states, 2 runs (96 to 99 atoms): 126 to 562 s each on 16 vCPUs (AMD EPYC, Intel Xeon).", "optB88-vdW single point on a slab, with a search for lower electronic states, 2 runs (96 to 99 atoms): 24 to 33 s each on 16 vCPUs (AMD EPYC).", "RPBE single point on a slab, with a search for lower electronic states, 2 runs (96 to 99 atoms): 22 to 121 s each on 16 vCPUs (AMD EPYC, Intel Xeon).", "rev-vdW-DF2 force constants of an adsorbate by finite differences in the DFT code (99 atoms): 371 s on 16 vCPUs (AMD EPYC)."]}